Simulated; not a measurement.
{"formula": "MgTi3N4", "space_group": "Cmmm", "property": "vacancy", "of": {"defect": "N vacancy", "site": ["N", "4i", 0, 0.2521, 0], "charge": 0}, "method": {"name": "r²SCAN supercell, relaxed in a fixed cell", "program": "dft", "known_error": "In 25 pure metals the vacancy's energy was 0.3 eV from the measured one on average and up to 1.1 eV off; no alloy or metallic compound was checked, and of magnetic compounds only two oxides, whose O vacancies were 0.3 and 0.9 eV too high."}, "notes": ["It is in a supercell of 96 atoms that repeats every 10.4 Å.", "In the compound the chemical potential of N is at most its element's, and wherever it is lower, the vacancy costs less by as much.", "An element's sites are numbered in the order in which the structure lists them."], "values": {"formation_energy_with_its_atom_put_in_its_element_eV": 3.32, "the_same_with_no_atom_moved_eV": 3.66, "element_as": "N₂ molecules", "change_of_net_moment_muB": 0.0}, "structure": {"cell": {"a": 6.01, "b": 8.48, "c": 2.995}, "sites": [["Mg", "2a", 0, 0, 0], ["Ti", "2b", 0.5, 0, 0], ["Ti", "4f", 0.25, 0.25, 0.5], ["N", "4h", 0.2583, 0, 0.5], ["N", "4i", 0, 0.2521, 0]], "relaxed_in": "r²SCAN", "starting_structure": "a calculated one from the Alexandria database"}, "ground_state": {"method": "r²SCAN", "program": "dft", "energy_above_hull_meV_per_atom": 0, "magnetic_order": "none"}, "notes_on_the_results": {"notes": ["Of the sites that DFT relaxed, the cheapest is N2.", "Relaxing moves the nearest atoms: 5 Ti by 0.10 Å outwards on average; 1 Mg by 0.01 Å inwards.", "A learned potential (PET-OMat) gave DFT its first guesses, and found no other low minimum by pushing the atoms around this vacancy. Also relaxed: N1, 0.21 eV higher (its largest move is Ti's 0.14 Å). That comparison is only on the relaxation's coarser k-points."]}, "run_times": {"this_property": ["The learned potential PET-OMat, relaxations of a supercell with a vacancy (95 atoms, 2 defect positions): 29 s on 16 vCPUs (Intel Xeon).", "r²SCAN relaxation in a fixed cell, 2 runs (95 atoms, 3×3×3 k-mesh): 57 s (5 steps) and 1.7 min (7 steps) on 16 vCPUs (AMD EPYC).", "r²SCAN relaxation in a fixed cell (96 atoms, 3×3×3 k-mesh, 5 steps): 5 s on one H100 GPU.", "r²SCAN single point, 8 runs: from 4 s (8 atoms, 324 k-points) to 9.7 min (95 atoms, 3×3×3 k-mesh, spin-polarised) on 4 vCPUs, summing to 27 min.", "r²SCAN single point (95 atoms, 192 k-points): 3.6 min on 16 vCPUs (AMD EPYC).", "Together these used 3.6 vCPU-hours and 5 s of an H100.", "Its runs, timed or not, include those on the perfect crystal, but not any shared ones behind its element's energy."]}}